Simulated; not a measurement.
{"formula": "Sr4ZnIn3", "space_group": "P4/mmm", "property": "surface energy and work function", "of": {"face": "(1 1 0)", "termination": "Sr4ZnIn3, with Sr4ZnIn3 at 2.84 Å beneath it as cut"}, "method": {"name": "r²SCAN on a slab", "program": "dft", "known_error": "In our r²SCAN tests, work functions were 0.2 eV too low on average and up to 0.7 (37 faces of 16 crystals), and five elements' mean surface energies within 21% of measurement; compounds' are untested."}, "notes": ["The surface stress is rough: in our test on one face of a metal, it went from 0.8 to 1.9 N/m with the mesh and the thickness.", "The cut breaks 13.1 Sr–In (3.49 to 3.53 Å), 8.7 Sr–Sr (4.01 Å) and 4.4 Sr–Zn (3.41 Å) bonds per nm², for the two new faces together.", "The slab is bare and stoichiometric. A learned potential (PET-OMat) chose its cut and starting positions, from which r²SCAN relaxed it, with its middle held. A reconstruction may have been missed, and no other thickness was tried."], "values": {"surface_energy_J_per_m2": 0.6, "work_function_eV": 3.02, "tensile_surface_stress_averaged_over_directions_N_per_m": 0.3, "outer_atoms_move_out_from_slab_middle_A": {"Sr": {"least": -0.07, "greatest": 0.06}, "Zn": -0.27, "In": -0.13}}, "structure": {"cell": {"a": 4.012, "c": 16.161}, "sites": [["Sr", "2g", 0, 0, 0.1174], ["Sr", "2g", 0, 0, 0.3737], ["Zn", "1c", 0.5, 0.5, 0], ["In", "1d", 0.5, 0.5, 0.5], ["In", "2h", 0.5, 0.5, 0.2469]], "relaxed_in": "r²SCAN", "starting_structure": "a calculated one from the Alexandria database", "slab": {"atoms": 32, "thickness_A": 11.3, "surface_cell": {"a": 5.67, "b": 16.16, "gamma": 90.0}}}, "ground_state": {"method": "r²SCAN", "program": "dft", "energy_above_hull_meV_per_atom": 34, "magnetic_order": "none"}, "run_times": {"this_property": ["The learned potential PET-OMat, first guess at the structure, which DFT may not use (8 atoms): 8 s on 4 vCPUs (AMD EPYC).", "The learned potential PET-OMat, screening and relaxations of candidate slabs, 3 runs (at most 112 atoms): from 31 s (1 face) to 3.5 min (15 faces) on 16 vCPUs, summing to 4.9 min.", "r²SCAN relaxation in a fixed cell, 5 runs (cell with vacuum): from 14 s (16 atoms, 45 k-points, 5 steps) to 67 s (24 atoms, 27 k-points, 5 steps) on 16 vCPUs, summing to 3.6 min.", "r²SCAN relaxation in a fixed cell (8 atoms, 81 k-points, cell with vacuum, 4 steps): 54 s on 4 vCPUs (Intel Xeon).", "r²SCAN single point, 9 runs: from 13 s (16 atoms, 98 k-points, cell with vacuum) to 2.9 min (24 atoms, 56 k-points, cell with vacuum) on 16 vCPUs, summing to 6.8 min.", "r²SCAN single point (8 atoms, 196 k-points, cell with vacuum): 54 s on 4 vCPUs (Intel Xeon).", "Together these used 4.2 vCPU-hours.", "These runs were for 6 cuts of its faces together."]}}